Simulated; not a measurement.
{"formula": "La2O", "space_group": "P4/mmm", "property": "phonon-limited electrical resistivity", "method": {"name": "Harmonic phonons and their coupling to the electrons by linear response in r²SCAN, without spin–orbit coupling, and then the Boltzmann equation, whose result our own script scales to the converged plasma energy", "program": "dft", "known_error": "In our tests it gave 0.35 to 1.6 times the measured resistivities of 37 compounds, and typically 0.85 times."}, "notes": ["The mesh of phonons stands for a supercell 15 Å wide. The electrons' smearing of 0.4 eV, with which the phonons were calculated, can hide a weak charge-density wave. For the sums over the Fermi surface, the phonons and their coupling were interpolated onto a much denser mesh.", "The resistivity that is given without an axis is the inverse of the conductivity's mean over directions, the mean free path is a mean too, and the plasma energy a root mean square.", "The mean free path isn't scaled to the converged plasma energy, and its convergence with the mesh for the Fermi surface wasn't checked. With an eighth of the points on the mesh for the Fermi surface, the resistivity comes out within 1%, and the wire's differs by under 1%. The full mesh's density of states is within 3% of the converged one. The phonons' own mesh wasn't refined.", "In our tests on 20 superconductors, λ in r²SCAN was typically 1.5 times the value inferred from experiment."], "caution": "Some of these results are doubtful; see the notes after them.", "values": {"resistivity_300K_microohm_cm": 58, "resistivity_by_axis_300K_microohm_cm": {"a": 60, "c": 53}, "resistivity_rise_300K_percent_per_K": 0.35, "resistivity_77K_microohm_cm": 12, "resistivity_of_8nm_wire_along_best_of_three_axes_300K_microohm_cm": 62, "current_weighted_mean_free_path_300K_nm": 1.9, "drude_lifetime_300K_fs": 3.0, "electronic_thermal_conductivity_by_wiedemann_franz_300K_W_per_m_K": 13, "plasma_energy_eV": 5.3, "plasma_energy_by_axis_eV": {"a": 5.2, "c": 5.4}, "root_mean_square_fermi_speed_1e6_m_per_s": 0.49, "states_of_both_spins_at_fermi_level_per_eV_per_atom": 1.03, "electron_phonon_coupling_lambda": 1.45, "transport_electron_phonon_coupling": 1.44, "phonon_energy_below_which_half_of_the_transport_coupling_lies_meV": 9.5, "phonon_energy_below_which_half_of_the_resistivity_at_77K_lies_meV": 8.5}, "structure": {"cell": {"a": 3.674, "c": 5.127}, "sites": [["La", "1a", 0, 0, 0], ["La", "1d", 0.5, 0.5, 0.5], ["O", "1b", 0, 0, 0.5]], "relaxed_in": "r²SCAN", "starting_structure": "a calculated one from the Alexandria database"}, "ground_state": {"method": "r²SCAN", "program": "dft", "energy_above_hull_meV_per_atom": 40, "magnetic_order": "none"}, "notes_on_the_results": {"notes": ["In μΩ cm, the resistivity is 1207 times the transport coupling, λ_tr, over the square of the plasma energy in eV, times 0.97 for how fully 300 K excites the phonons, and times 0.96 for the rest: the current favours the states that scatter least, and the bands change within kT of the Fermi level. The rise with temperature and the value at 77 K are by Ziman's formula, which at 77 K lay 10 to 80% above the full Boltzmann equation in our tests.", "The mean free path is so short that a real crystal's resistivity would begin to saturate, below the value given. The wire is a square one along c, the best of three directions at right angles, whose walls scatter every electron diffusely. Wires in other directions may differ: in our two tests on cubic metals, they gave up to 7% more in NiAl, and about twice as much in ReO₃.", "Its λ is over 1.3, and one so large is often overstated. In our test, three compounds with one got about two to four times the λ that measurements give. The resistivity rises with λ. Spin fluctuations are left out, and if they are strong here they would add to the resistivity."]}, "run_times": {"this_property": ["r²SCAN single point (3 atoms, 150 k-points): 2 s on 4 vCPUs (Intel Xeon 6975P-C).", "r²SCAN relaxation, 2 runs (3 atoms, 4 steps): 7 s (490 k-points) and 10 s (2,916 k-points) on 4 vCPUs.", "r²SCAN DFPT electron–phonon coupling with its ground state, Boltzmann resistivity and Eliashberg equations (3 atoms, 864 k-points, 32-point q-mesh, 10,976-point fine k- and q-mesh): 6.0 min on 16 vCPUs (AMD EPYC).", "Together these used 96 vCPU-minutes."]}}